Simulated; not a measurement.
{"formula": "SrAl2SiO3N2", "space_group": "P2_12_12_1", "property": "relaxed structure and formation energy", "method": {"name": "r²SCAN", "program": "dft", "known_error": "On oxides and halides in our tests, it missed measured formation enthalpies by 0.07 eV per atom and volumes by 1% on average. Its competing phases and elements may have used any of our builds. Put on one zero, their energies agreed within 0.13 meV per atom in nine of ten, but about one magnetic run in fifty ended in another state."}, "notes": ["A learned potential took the relaxation's first steps, and DFT finished it. No distortion of lower symmetry was looked for, except any that an order of spins or orbitals brings, so the crystal may be unstable against one.", "The hull is built from a list of measured and predicted phases of these elements, in the same method. Most of those were relaxed by a learned potential and then loosely by DFT, which in a few left the potential's cell as it was.", "A label such as Al1 counts that element's sites, in the structure's order.", "Our list of phases has no other structure of this formula, so none was compared.", "The gap in r²SCAN is typically 20 to 30% too narrow, by our tests."], "structure": {"cell": {"a": 4.934, "b": 8.066, "c": 11.311}, "sites": [["Sr", "4a", 0.0155, 0.0429, 0.164], ["Al", "4a", 0.0032, 0.1632, 0.8382], ["Al", "4a", 0.0143, 0.4715, 0.0427], ["Si", "4a", 0.0031, 0.2979, 0.5747], ["O", "4a", 0.0452, 0.3466, 0.9169], ["O", "4a", 0.1276, 0.2084, 0.6955], ["O", "4a", 0.1517, 0.3689, 0.1679], ["N", "4a", 0.169, 0.9804, 0.9044], ["N", "4a", 0.21, 0.6565, 0.9922]], "relaxed_in": "r²SCAN", "before_relaxation": {"source": "a calculated one from the Materials Project", "space_group": "P2_12_12_1", "cell": {"a": 4.98, "b": 8.129, "c": 11.433}, "sites": [["Sr", "4a", 0.0112, 0.0407, 0.1624], ["Al", "4a", 0.0004, 0.1637, 0.8387], ["Al", "4a", 0.0111, 0.4717, 0.0428], ["Si", "4a", 0.0058, 0.2983, 0.5746], ["O", "4a", 0.0439, 0.3478, 0.9167], ["O", "4a", 0.1254, 0.2087, 0.6962], ["O", "4a", 0.1487, 0.3689, 0.1679], ["N", "4a", 0.1645, 0.9818, 0.9064], ["N", "4a", 0.2058, 0.6574, 0.9933]]}}, "values": {"formation_energy_eV_per_atom": -2.554, "energy_above_hull_meV_per_atom": 3, "cohesive_energy_eV_per_atom": 6.08, "band_gap_eV": 4.46, "gap_is_direct": true, "least_direct_gap_eV": 4.46, "density_g_per_cm3": 3.63, "volume_Å3_per_atom": 12.5, "magnetic_order": "none", "dimensions_of_bonding": 3, "is_polar": false, "nearest_neighbours_Å": {"Si–O": 1.66, "Si–N": 1.72, "Al–O": 1.74, "Sr–O": 2.5}, "neighbours": {"Sr": "6 O at 2.50 to 3.20 Å and 3 N (1 at 2.82, 1 at 3.07 and 1 at 3.14 Å) [2 more O at 3.72 to 3.78 Å]", "Al1": "3 O (1 at 1.74, 1 at 1.75 and 1 at 1.76 Å) and 1 N at 1.84 Å [AlO₃N tetrahedron, angles 105 to 115°]", "Al2": "2 O at 1.75 and 1.77 Å and 2 N at 1.85 and 1.87 Å [AlO₂N₂ tetrahedron, angles 100 to 118°]", "Si": "1 O at 1.66 Å and 3 N (1 at 1.72 and 2 at 1.73 Å) [SiON₃ tetrahedron, angles 103 to 116°]", "O1": "2 Al at 1.74 and 1.75 Å (154° apart) and 2 Sr at 2.65 and 2.91 Å", "O2": "1 Si at 1.66 Å, 1 Al at 1.76 Å (Si–O–Al 135°) and 2 Sr at 2.71 and 3.20 Å", "O3": "2 Al at 1.75 and 1.77 Å (115° apart) and 2 Sr at 2.50 and 2.71 Å", "N1": "1 Si at 1.72 Å, 2 Al at 1.84 and 1.85 Å and 2 Sr at 3.07 and 3.14 Å", "N2": "2 Si at 1.73 Å, 1 Al at 1.87 Å and 1 Sr at 2.82 Å"}, "shortest_distances_of_other_pairs_Å": {"Al–Si": 2.95, "Al–Al": 2.97, "Si–Si": 3.09, "Sr–Si": 3.35, "Sr–Al": 3.37}, "lowest_mixture_of_other_formulas": [{"formula": "Sr2Al2SiO7", "space_group": "P2_1", "share_of_atoms": 0.444, "formation_energy_eV_per_atom": -3.33, "structure_is_from": "the Materials Project"}, {"formula": "AlN", "space_group": "P6_3mc", "share_of_atoms": 0.296, "formation_energy_eV_per_atom": -1.631, "structure_is_from": "the Materials Project"}, {"formula": "Si3N4", "space_group": "P6_3/m", "share_of_atoms": 0.13, "formation_energy_eV_per_atom": -1.283, "structure_is_from": "the Materials Project"}, {"formula": "Sr2SiO4", "space_group": "P2_1/c", "share_of_atoms": 0.13, "formation_energy_eV_per_atom": -3.296, "structure_is_from": "the Materials Project"}], "energy_above_that_mixture_meV_per_atom": 3}, "measured": ["Measured: density 3.701 g/cm³ (orthorhombic, calculated from lattice parameters)."], "notes_on_the_results": {"notes": ["Through its 6 O and 3 N, Sr shares edges with 2 Sr, 6 Al and 1 Si, and corners with 4 Sr, 3 Al and 4 Si. Through its 3 O and 1 N, Al1 shares edges with 3 Sr, and corners with 2 Sr, 3 Al (Al–O/N–Al 112 to 154°) and 2 Si. Through its 2 O and 2 N, Al2 shares edges with 3 Sr, and corners with 1 Sr, 3 Al (Al–O/N–Al 112 to 154°) and 3 Si. Through its 1 O and 3 N, Si shares an edge with 1 Sr, and corners with 4 Sr, 5 Al and 2 Si (Si–N–Si 126°).", "The formation energy is relative to fcc Sr (ferromagnetic in r²SCAN, unlike the real metal; the moments lower that metal by about 8 meV per Sr atom), fcc Al, diamond Si, O₂ molecules and N₂ molecules.", "The relaxed crystal is itself among the listed phases, one from the Materials Project, and the Materials Project or the COD lists a sample in its space group.", "No moments survive from a start with parallel spins.", "The band gap is direct, at Γ."]}, "run_times": {"relaxation_and_ground_state": ["The learned potential PET-MAD, first guess at the structure, which DFT may not use (36 atoms): 12 s on 4 vCPUs (Intel Xeon).", "r²SCAN single point, 2 runs (36 atoms): 16 s (24 k-points, spin-polarised) and 17 s (96 k-points) on 16 vCPUs (AMD EPYC).", "r²SCAN relaxation (36 atoms, 24 k-points, 5 steps): 16 s on 16 vCPUs (Intel Xeon).", "r²SCAN single point with band energies (36 atoms, 24 k-points, bands at 57 k-points): 26 s on 16 vCPUs (AMD EPYC).", "r²SCAN single point with band energies (36 atoms, 24 k-points, bands at 4 k-points): 30 s on 4 vCPUs (AMD EPYC).", "Together these used 23 vCPU-minutes."]}}